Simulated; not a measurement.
{"formula": "La2Ni4In5", "space_group": "Fmmm", "property": "optical response and colour of a metal", "method": {"name": "r²SCAN", "program": "dft", "known_error": "In our tests on 21 metals, its reflectance near 633 nm missed the measured one by 4 percentage points in the median, but by 19 to 28 in copper, TiN and AuAl₂, and in an earlier test by 38 in VN."}, "notes": ["The spectrum is that of independent particles, without local fields or spin–orbit coupling. The free electrons' damping isn't calculated, but taken as 0.1 eV. The transitions between bands are smeared by 0.1 eV, and their lifetimes, which would smooth peaks and dips, are left out.", "A reflectance is a flat surface's at normal incidence, and the colour is that of its mirror reflection in daylight. They and ε are means over polarisations. The film is free-standing and has that mean ε, and the sunlight is AM1.5G. The sphere is far smaller than the wavelength, and a value for a range is a mean over photon energy.", "r²SCAN misplaces the f levels of La, so the transitions from or to them are unreliable.", "The lowest plasmon is taken as the first energy at which ε₁ rises through zero with an ε₂ under 2, or under 5 if that zero is sharp. The strongest peak of energy loss can lie far higher. Over 8 eV ε₁ often grazes zero, so the plasmon can be many eV wide, and another zero could have counted. Its energy hasn't been tested against measurement."], "caution": "The crystal's structure or ground state is in some doubt; see the notes after the results.", "structure": {"cell": {"a": 6.002, "b": 10.974, "c": 14.168}, "sites": [["La", "8i", 0, 0, 0.3462], ["Ni", "16m", 0, 0.1166, 0.1472], ["In", "4a", 0, 0, 0], ["In", "8e", 0.25, 0.25, 0], ["In", "8f", 0.25, 0.25, 0.25]], "relaxed_in": "r²SCAN", "starting_structure": "a guess, made by putting other elements into a known structure and scaling its cell"}, "values": {"unscreened_plasma_energy_of_free_electrons_eV": 3.31, "least_unscreened_plasma_energy_over_polarisations_eV": 3.1, "polarisation_of_plasmon_and_onset": "along a", "lowest_plasmon_eV": 12.0, "interband_onset_eV": null, "reflectance_percent": {"450 nm": 53, "550 nm": 50, "633 nm": 53, "650 nm": 54}, "permittivity_at_633_nm": {"ε1": -1.9, "ε2": 15}, "interband_ε2": {"0.5 eV": 99, "0.75 eV": 57, "1 eV": 32, "1.25 eV": 25, "1.5 eV": 21, "2 eV": 14, "3 eV": 14, "5 eV": 7.8}, "plasmonic_quality_−ε1/ε2_at_633_nm": 0.13, "colour_CIELAB": {"L*": 76, "a*": 3, "b*": -2, "C*": 3}, "sunlight_absorbed_by_an_opaque_piece_percent": 40, "daylight_through_a_10_nm_film_percent": 29, "width_of_hyperbolic_range_eV": 0.0, "absorption_of_a_small_sphere_in_water_um2_per_um3": {"400 to 700 nm": 17, "700 to 1350 nm": 6.0}, "mean_interband_ε2_from_800_to_2500_nm": 42}, "ground_state": {"method": "r²SCAN", "program": "dft", "energy_above_hull_meV_per_atom": 131, "magnetic_order": "none"}, "notes_on_the_results": {"notes": ["The free electrons' plasma energy is 3.31 eV (3.6 along a, 3.1 along b and 3.2 along c). The plasmon is given for light polarised along a, where the crystal conducts best. That polarisation's ε₁ first rises through zero at 2.41 eV, but with an ε₂ of 14 that is too damped to count as a plasmon. The lowest zero that is sharp, or has little loss, is the plasmon at 12.00 eV.", "For light polarised along a, the ε₂ of the transitions between bands is already over 1 at 0.3 eV, the lowest energy that is looked at, so no onset is given. A clear window, in which it stays under 1 just above the plasmon, is looked for only where the plasmon lies under 5 eV.", "At 633 nm, by axis, ε is −5.6 + 14i along a, 3.7 + 16i along b and −4.0 + 14i along c. Depending on the polarisation, it reflects 57% along a, 47% along b and 54% along c, a contrast of 10 points.", "The absorption of a small sphere of it in water has no strong, clear peak between 0.5 and 5 eV, but rises to 69 μm² per μm³ by 5 eV. The sphere's plasmon needs ε₁ near −3.5 and a small ε₂.", "From 1.61 eV to 2.46 eV, ε₁ is negative for one polarisation and positive for another, and that is the widest of several such stretches. But to count as hyperbolic it has to be larger in size than ε₂ in both, and no such range is 0.05 eV wide. Within that stretch it comes nearest at 2.06 eV, where ε is −3.4 + 13i along a, 4.2 + 17i along b and −2.5 + 14i along c.", "The remaining notes are on the crystal's structure and ground state.", "The crystal's relaxation moved far from the starting structure."]}, "run_times": {"this_property": ["r²SCAN single point with independent-particle optics (11 atoms, 256 k-points, 128-point k-mesh for the optics, 192 bands, k·p interpolation between the k-points): 2.5 min on 4 vCPUs (AMD EPYC)."]}}